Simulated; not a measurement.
{"formula": "Hg3MnBr8", "space_group": "R-3m", "property": "band gap", "method": {"name": "HSE06, without phonons or spin–orbit coupling, but for the values that name the coupling", "program": "dft", "known_error": "We have no test on such magnets, and in our tests on 44 magnetic insulators of 3d metals HSE06 missed the measured gap by 0.7 eV on average."}, "notes": ["Whether the gap is direct is judged in the zone of the magnetic cell, which is twice as large as the crystal's primitive cell and folds its bands.", "Excitations within a partly filled d shell can absorb light far below this gap.", "That is with the moments along c, and is only an estimate, since a magnet's band edges may be other states in the two methods.", "The remaining notes are on the crystal's structure and ground state.", "r²SCAN+U+rVV10 can choose the wrong magnetic order, or give one to a crystal that really has none."], "structure": {"cell": {"a": 7.995, "c": 18.806}, "sites": [["Hg", "9d", 0.5, 0, 0.5], ["Mn", "3b", 0, 0, 0.5], ["Br", "6c", 0, 0, 0.2512], ["Br", "18h", 0.1603, 0.8397, 0.5832]], "relaxed_in": "r²SCAN+U+rVV10 (U = 1.7 eV on Mn)", "starting_structure": "a calculated one from the Alexandria database"}, "values": {"band_gap_eV": 2.58, "gap_type": "direct", "least_direct_gap_eV": 2.58, "band_gap_with_spin_orbit_eV": 2.55, "sizes_of_the_largest_moments_within_atomic_spheres_μB": {"Mn": 4.58}}, "ground_state": {"method": "r²SCAN+U+rVV10", "program": "dft", "energy_above_hull_meV_per_atom": 20, "band_gap_eV": 1.88, "band_gap_with_spin_orbit_eV": 1.85, "magnetic_order": "antiferromagnetic"}, "notes_on_the_results": {"notes": ["The gap with spin–orbit coupling is HSE06's, less the 0.03 eV that the coupling takes from the gap in r²SCAN+U+rVV10 on this structure.", "The remaining notes are on the crystal's structure and ground state.", "The spins lie 7.8 Å or more apart and hardly couple, so they would be paramagnetic at all but the lowest temperatures."]}, "run_times": {"this_property": ["HSE06 single point with band energies (24 atoms, 12 k-points, bands at 6 k-points, spin-polarised): 82 s on 32 vCPUs (Intel Xeon)."]}}